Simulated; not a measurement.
{"formula": "LaPdAgAl2", "space_group": "P4/nmm", "property": "Bader charges", "method": {"name": "r²SCAN, with Bader's analysis of the density", "program": "our DFT code", "known_error": "In our tests on over 100 crystals, our DFT code's and VASP's mean charges of an element differed by 0.01 e in the median, and by about 0.3 e at most, in perchlorates, where our DFT code's match a calculation with all the electrons."}, "notes": ["Sites are numbered by element in the order of the structure's list, and are given only where an element's atoms differ by 0.05 e or more.", "A Bader charge is not an oxidation state: in a salt it's usually smaller, and in an alloy it also counts how the atoms share the space.", "Our own script averages the atoms' charges, and gives any maximum of the density on a bond between two like atoms of a non-metal or metalloid to those atoms.", "Electrons between the atoms, as in an electride, count as an atom's unless the density has a maximum there."], "values": {"mean_charges_e": {"La": 1.57, "Pd": -1.77, "Ag": -2.04, "Al": 1.12}, "charges_of_unlike_sites_e": {"Al1": 0.9, "Al2": 1.35}, "mean_basin_volumes_Å3": {"La": 22.8, "Pd": 25.9, "Ag": 29.9, "Al": 12.2}}, "structure": {"origin_choice": 2, "cell": {"a": 4.422, "c": 10.533}, "sites": [["La", "2c", 0.25, 0.25, 0.2442], ["Pd", "2a", 0.75, 0.25, 0], ["Ag", "2c", 0.25, 0.25, 0.6376], ["Al", "2b", 0.75, 0.25, 0.5], ["Al", "2c", 0.25, 0.25, 0.8873]], "relaxed_in": "r²SCAN", "starting_structure": "a calculated one from the Open Quantum Materials Database"}, "ground_state": {"method": "r²SCAN", "program": "our DFT code", "energy_above_hull_meV_per_atom": 56, "magnetic_order": "none"}, "run_times": {"this_property": ["Our DFT code, r²SCAN single point with Bader charges (10 atoms, 432 k-points): 26 s on 4 vCPUs (AMD EPYC)."]}}